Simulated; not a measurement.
{"formula": "NiTi2S4", "space_group": "C2/m", "property": "surface energy and work function", "of": {"face": "(2 0 -1)", "termination": "S, with Ti at 0.19 Å beneath it as cut"}, "method": {"name": "r²SCAN on a slab", "program": "dft", "known_error": "In our r²SCAN tests on four faces of Fe and Ni, work functions were 0.25 to 1.0 eV too low, and Fe's mean surface energy matched measurement; other magnets' are untested."}, "notes": ["The slab was started in the crystal's magnetic order, and no other was tried at the face.", "The surface stress is rough: in our test on one face of a metal, it went from 0.8 to 1.9 N/m with the mesh and the thickness.", "The moments are sizes, for each element's outermost atoms, however deep those lie. Each is within a sphere whose radius is about 0.4 of its atom's shortest bond, so a change in that bond at the face changes the value by that alone.", "The cut breaks 9.2 Ti–S (2.43 Å) bonds per nm², for the two new faces together.", "The slab is bare and stoichiometric. A learned potential (PET-OMat) chose its cut and starting positions, from which r²SCAN relaxed it. A reconstruction may have been missed, and no other thickness was tried.", "The remaining notes are on the crystal's structure and ground state.", "The crystal lies 8 meV per atom above another structure of this formula, one built by analogy with a form of NiZr₂S₄, in space group Cm.", "A real form can lie above another if it is made at high pressure or temperature. DFT can also misrank two forms, as r²SCAN puts rutile above anatase, and hcp Co above bcc.", "Without a U, r²SCAN can turn an insulating sulfide or selenide with moments into a metal, as r²SCAN did GaV₄S₈ in our tests, though most such metals had no gap in HSE06 either.", "r²SCAN can give a metal moments that are too large, or that the real one lacks, and can choose the wrong order."], "structure": {"cell": {"a": 12.758, "b": 3.412, "c": 5.901, "beta": 117.48}, "sites": [["Ni", "2a", 0, 0, 0], ["Ti", "4i", 0.2575, 0, 0.2642], ["S", "4i", 0.1201, 0, 0.447], ["S", "4i", 0.3757, 0, 0.0382]], "relaxed_in": "r²SCAN", "starting_structure": "a calculated one from the Materials Project", "slab": {"atoms": 14, "thickness_A": 10.5, "surface_cell": {"a": 3.41, "b": 6.61, "gamma": 75.0}}}, "values": {"surface_energy_J_per_m2": 0.51, "work_function_eV": 4.76, "tensile_surface_stress_averaged_over_directions_N_per_m": 0.9, "outer_atoms_move_out_from_slab_middle_A": {"S": 0.07}, "moment_within_spheres_of_topmost_atoms_μB": {"Ti": 0.12, "Ni": 0.89}, "their_moment_within_spheres_in_the_crystal_μB": {"Ti": 0.33, "Ni": 0.85}}, "ground_state": {"method": "r²SCAN", "program": "dft", "energy_above_hull_meV_per_atom": 8, "magnetic_order": "ferrimagnetic"}, "run_times": {"this_property": ["The learned potential PET-OMat, first guess at the structure, which DFT may not use (7 atoms): 14 s on 4 vCPUs (AMD EPYC).", "The learned potential PET-OMat, screening and relaxations of candidate slabs, 3 runs (at most 96 atoms): from 32 s (1 face) to 3.5 min (16 faces) on 16 vCPUs, summing to 4.5 min.", "r²SCAN relaxation in a fixed cell, 4 runs (spin-polarised, cell with vacuum): from 31 s (14 atoms, 66 k-points, 6 steps) to 79 s (28 atoms, 42 k-points, 5 steps) on 16 vCPUs (AMD EPYC), summing to 3.6 min.", "r²SCAN single point, 8 runs (spin-polarised): from 43 s (14 atoms, 144 k-points, cell with vacuum) to 1.9 min (14 atoms, 960 k-points) on 16 vCPUs (AMD EPYC), summing to 8.7 min.", "Together these used 4.5 vCPU-hours.", "These runs were for 4 cuts of its faces together."]}}